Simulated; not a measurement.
{"property": "formation energy and charge levels of a defect in a 2D semiconductor or insulator", "host": "monolayer WS₂ (2H)", "formula": "WS2", "defect": "an adatom of Ni", "symbol": "Ni_ad", "series": ["Adatoms on monolayer WS₂, with what is put in changing", "Monolayers with Ni as an adatom, with the host changing", "Ni_ad in monolayer WS₂, with the biaxial strain changing"], "method": "Plane-wave PAW DFT in our DFT code, on a free-standing monolayer that repeats only in its plane, with no symmetry and no vibrations. r²SCAN+rVV10 made 110 rough relaxations in a cell of 48 sites at one k-point, from different sites, remade bonds, random moves and net spins, and from the lowest neutral shapes among 120 relaxations in the learned potential PET-MAD and in another. r²SCAN+rVV10 relaxed the lowest few at each charge in the main cell of 108 sites at Γ, and HSE06, which has no dispersion here, relaxed the lowest few of those, and each charge's shape at the next. r²SCAN+rVV10 also tried HSE06's lowest. rev-vdW-DF2 relaxed only r²SCAN+rVV10's lowest, or failing that HSE06's. Each of these three functionals has its own lattice, which is held. Forces were brought under 0.025 eV/Å. The charges from −2 to +2 were tried. The screened hybrid is a single point on HSE06's structure. It is r²SCAN with a share of exact exchange that follows the sheet's calculated screening, from 7% at short range to 100% at long range. Spin–orbit coupling is only in the values that name it, which are single points with any moment along the normal. Each listed charge's lowest state in the main cell was tested by our DFT code's search for lower electronic states. A charged cell is corrected to a lone defect by our own form of the dielectric-slab correction (after Komsa and others, Phys. Rev. X 4, 031044), with r²SCAN+rVV10's static polarisabilities and the far atoms' potentials.", "lab_check_and_known_error": "This kind missed its lab check for levels, sites and ionisation energies, and passed it for the type of doping. The levels were measured by tunnelling in Mo and W dichalcogenides on substrates, while these sheets are free, and are themselves uncertain by 0.1 to 0.35 eV. With spin–orbit shifts added, HSE06's one-electron levels missed 21 measured depths by 0.30 eV on average (14% of the gap, against a mark of 10%), mostly by being shallower, and ordered 87% of clearly different pairs rightly. Its charge transition levels missed 12 by 0.29 eV (15%), the screened hybrid's by 0.27 (14%), and both ordered only 55% rightly. HSE06 had the measured type of doping in 24 of 26 cases, and the site, shape or spin in 10 of 14, some of them measured on thicker crystals, and two hosts' ionisation energies missed by 3% on average. Before doubtful measurements were set aside those were 25 of 29, 10 of 15 and, for three hosts, 6%. No formation energy was checked against a measurement. In r²SCAN+rVV10, and mostly in Mo and W dichalcogenides, a cell about twice as large moved formation energies and levels by 0.02 eV on average (under 1% of the mean energy or gap), though a shallow carrier's can move by 0.2. In that functional VASP repeated 49 formation energies to 0.02 eV on average (0.7% of their mean size), and 99 levels to under 0.01 eV (0.3% of the gap). In 59 cases from across this kind, a search with three times the starts found an HSE06 state that was over 0.1 eV lower (4% of a typical gap) at 10 of 195 charges, by up to 0.85 eV, though at none in a Mo or W dichalcogenide.", "definitions": "A defect counts as named while its guests stay near their sites and no other atom leaves its own by most of a bond. Other defects of the same atoms, such as swaps, weren't searched in full. Charge transition levels are thermodynamic, between the lowest shapes and spins found at each charge, and include the weakly screened energy of charging a sheet in vacuum. Of the band gaps, only the screened hybrid's and G₀W₀'s have that energy too, so a level just beyond another method's edge (a negative depth) can be inside a free sheet's gap. The screened hybrid's depths can be a few tenths of an eV too large, as its gap is mostly wider than G₀W₀'s and lacks spin–orbit coupling. A substrate or a dielectric would narrow the gap, and make donors and acceptors shallower. A carrier spreads over the cell if its mean weight on the outer half of the atoms is over 60% of that on all. A charge that is only such a carrier isn't counted, and a method that doesn't hold a charge has no value for its levels. A defect that is positive at mid-gap acts as a donor, and one that is negative as an acceptor, while a neutral one may still be a deep trap. There two charges are given where a level lies within 0.1 eV, and a neutral defect's spread carrier counts as given up. The screening length is 2π times the in-plane polarisability. One-electron levels are Kohn–Sham eigenvalues above that method's valence band, aligned by the far atoms with no charge correction. They're among the ten bands on either side of the last filled one, less those that spread over the cell. Without spin or spin–orbit coupling each holds two electrons. HSE06's solid reservoirs have r²SCAN+rVV10's cells, which are scaled to its own minimum unless they hold layers, chains or molecules. In a limit that is rich in one of the host's elements, the monolayer sets the other's, and no further compound is considered. A method in which the monolayer is unstable against its elements has no such limits. Heights count from the bent sheet, and nearest atoms are in Å from the defect's middle, with z along the normal. Moments are Hirshfeld's. A small v is a vacancy.", "notes": ["The functionals differ over magnetic metals, and HSE06 suits them least, so formation energies from metallic Ni are less sure, though the levels don't rest on that. In HSE06, r²SCAN+rVV10 and rev-vdW-DF2 that metal has 0.9, 0.7 and 0.6 μB, and a cohesion of 3.4, 4.8 and 4.9 eV an atom.", "At the charge +2, HSE06 didn't hold a further hole at the defect.", "At the charge -1, r²SCAN+rVV10 didn't hold a further electron at the defect.", "At the charge -2, r²SCAN+rVV10 didn't hold a further electron at the defect."], "host_values": {"lattice_constants_Å": {"HSE06": [3.159], "r²SCAN+rVV10": [3.17], "rev-vdW-DF2": [3.173]}, "bonds_in_HSE06_Å": {"W–S": [2.4]}, "band_gap_eV": {"HSE06": 2.36, "screened hybrid": 2.93, "r²SCAN+rVV10": 1.97, "rev-vdW-DF2": 1.86, "r²SCAN+rVV10 with spin–orbit coupling": 1.71, "G₀W₀ from r²SCAN, on HSE06's structure": 2.7}, "valence_band_from_the_vacuum_eV": {"HSE06": -6.11, "screened hybrid": -6.43, "r²SCAN+rVV10": -5.95, "rev-vdW-DF2": -5.93, "r²SCAN+rVV10 with spin–orbit coupling": -5.72}, "static_screening_length_in_r²SCAN+rVV10_Å": 37.7, "formation_energy_eV_per_formula_unit": {"HSE06": -2.74, "r²SCAN+rVV10": -2.55, "rev-vdW-DF2": -2.49}}, "formation_energy_when_neutral_eV": {"from fcc Ni": {"HSE06": 1.71, "r²SCAN+rVV10": 1.85, "rev-vdW-DF2": 1.7}}, "energy_released_as_the_free_neutral_atom_joins_the_sheet_eV": {"HSE06": 1.66, "r²SCAN+rVV10": 2.99, "rev-vdW-DF2": 3.17}, "charge_with_the_Fermi_level_at_mid_gap": {"HSE06": "0", "screened hybrid": "0", "r²SCAN+rVV10": "0", "rev-vdW-DF2": "0"}, "charges_stable_within_the_gap": {"HSE06": [1, 0], "screened hybrid": [1, 0]}, "charge_transition_levels": [{"transition": "(+1/0)", "from_the_vacuum_eV": {"HSE06": -5.28, "screened hybrid": -5.8, "r²SCAN+rVV10": -5.98, "rev-vdW-DF2": -6.19, "r²SCAN+rVV10 with spin–orbit coupling": -5.97}, "above_the_valence_band_eV": {"HSE06": 0.83, "screened hybrid": 0.63, "r²SCAN+rVV10": -0.03, "rev-vdW-DF2": -0.26, "r²SCAN+rVV10 with spin–orbit coupling": -0.25}, "below_the_conduction_band_eV": {"HSE06": 1.53, "screened hybrid": 2.29, "r²SCAN+rVV10": 2.0, "rev-vdW-DF2": 2.13, "r²SCAN+rVV10 with spin–orbit coupling": 1.96}}], "agreement_of_the_methods": "HSE06, r²SCAN+rVV10 and rev-vdW-DF2 agree on the sign of the formation energy from the elements, and span 0.15 eV, or 8% of the largest. HSE06, screened hybrid, r²SCAN+rVV10 and rev-vdW-DF2 agree on its charge at mid-gap. From the vacuum, the 4 functionals' (+1/0) levels span 0.91 eV, or 39% of HSE06's gap.", "states": [{"charge": 1, "method": "HSE06", "net_spin_μB": 1, "structure": "One Ni lies 1.24 Å beyond the sheet's outer plane of atoms, in line with a site of W along the normal, with 3 S at 2.25 (×2) and 2.27 Å and 1 W at 2.80 Å.", "largest_moments_μB": ["Ni 0.95"], "Bader_charges_e": ["Ni +0.64"], "one_electron_levels_in_the_gap_eV": {"HSE06": ["2.14: up, empty, 38% on W, 34% on S, 29% on Ni", "2.10: down, empty, 40% on Ni, 32% on W, 28% on S", "2.22: down, empty, 43% on W, 33% on S, 24% on Ni"], "r²SCAN+rVV10 with spin–orbit coupling": ["0.25: empty", "1.48: empty", "1.56: empty"]}, "charge_correction_eV": 0.88, "nearest_atoms": ["Ni 0.00 0.00 2.83", "S 1.64 -0.90 1.60", "S -1.65 -0.90 1.60", "S 0.00 1.91 1.61", "W 0.00 0.03 0.04"]}, {"charge": 0, "method": "HSE06", "net_spin_μB": 0, "structure": "One Ni lies 0.97 Å beyond the sheet's outer plane of atoms, in line with a site of W along the normal, with 3 S at 2.11 Å and 1 W at 2.53 Å.", "Bader_charges_e": ["Ni +0.29"], "one_electron_levels_in_the_gap_eV": {"HSE06": ["0.08 (×2): filled, 43% on W, 32% on Ni, 24% on S", "0.17: filled, 36% on W, 32% on S, 31% on Ni"], "r²SCAN+rVV10 with spin–orbit coupling": ["0.02 (×4): filled", "0.08 (×2): filled"]}, "nearest_atoms": ["Ni 0.00 0.00 2.56", "S 0.00 1.89 1.62", "S 1.64 -0.95 1.62", "S -1.64 -0.95 1.62", "W 0.00 0.00 0.03"]}], "lowest_neutral_shapes_of_the_search": [{"method": "r²SCAN+rVV10, roughly, in the small cell", "above_the_lowest_eV": 0.0, "net_spin_μB": 0, "structure": "One Ni lies 0.94 Å beyond the sheet's outer plane of atoms, in line with a site of W along the normal, with 3 S at 2.10 Å and 1 W at 2.52 Å."}, {"method": "r²SCAN+rVV10, roughly, in the small cell", "above_the_lowest_eV": 0.5, "net_spin_μB": 0, "structure": "One Ni lies 0.58 Å beyond the sheet's outer plane of atoms, in a hollow, with 3 S at 2.05 Å and 3 W at 2.80 Å."}, {"method": "r²SCAN+rVV10, roughly, in the small cell", "above_the_lowest_eV": 1.66, "net_spin_μB": 2, "structure": "One Ni lies 1.43 Å beyond the sheet's outer plane of atoms, in a hollow, with 3 S at 2.29 (×2) and 2.33 Å."}, {"method": "r²SCAN+rVV10, roughly, in the small cell", "above_the_lowest_eV": 1.78, "net_spin_μB": 0, "structure": "One Ni lies 1.92 Å beyond the sheet's outer plane of atoms, in line with a site of S along the normal, with 1 S at 1.93 Å."}], "run_times": ["r²SCAN+rVV10 single point in our DFT code (48 atoms): 13 s on 4 vCPUs (AMD EPYC).", "r²SCAN+rVV10 rough relaxations of the search, up to eight in turn, in our DFT code, 22 runs (49 atoms): 83 to 2,835 s each on 4 vCPUs (AMD EPYC, Intel Xeon).", "relaxations with a learned potential, and not DFT (49 atoms): 9 s on one shared H100.", "relaxations with the learned potential PET-MAD, and not DFT (49 atoms): 66 s on 16 vCPUs (Intel Xeon).", "r²SCAN+rVV10 single point in our DFT code, 4 runs (108 to 109 atoms): 21 to 79 s each on 16 vCPUs (AMD EPYC).", "r²SCAN+rVV10 relaxation in our DFT code, 9 runs (109 atoms): 32 to 436 s each on 16 vCPUs (AMD EPYC, Intel Xeon).", "HSE06 single point in our DFT code (108 atoms): 15 s on one H200.", "HSE06 relaxation in our DFT code, 7 runs (109 atoms): 12 to 39 s each on one H200.", "HSE06 search for a lower electronic state in our DFT code, 2 runs (109 atoms): 40 to 58 s each on one H200.", "r²SCAN+rVV10 search for a lower electronic state in our DFT code, 2 runs (109 atoms): 169 to 280 s each on 16 vCPUs (AMD EPYC).", "screened hybrid single point in our DFT code (108 atoms): 20 s on one H200.", "screened hybrid single point with a search for a lower electronic state in our DFT code, 2 runs (109 atoms): 33 to 112 s each on one H200.", "rev-vdW-DF2 single point in our DFT code (108 atoms): 19 s on 16 vCPUs (AMD EPYC).", "rev-vdW-DF2 relaxation with a search for a lower electronic state in our DFT code, 2 runs (109 atoms): 41 to 160 s each on 16 vCPUs (AMD EPYC).", "r²SCAN+rVV10 spin–orbit single point in our DFT code (108 atoms): 9 s on one H200.", "r²SCAN+rVV10 spin–orbit single point with a search for a lower electronic state in our DFT code (109 atoms): 44 s on one H200.", "r²SCAN+rVV10 spin–orbit single point with a search for a lower electronic state in our DFT code (109 atoms): 17 s on one H100."]}